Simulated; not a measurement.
{"material": "amorphous B₅₃Mg₃₁Si₁₆ oxynitride with 17% N", "family": "silicate glasses and oxynitrides", "design": {"base": "B", "second": "Mg", "second_percent": 31, "third": "Si", "third_percent": 16, "fourth": null, "fourth_percent": 0, "nitrogen": 17}, "nominal_atomic_percent": {"B": 22.91, "Mg": 13.4, "N": 9.65, "O": 47.12, "Si": 6.92}, "method": "One cell of this glass, which learned potentials quenched from the melt and DFT then relaxed. One cell's values scatter about the glass's. Springs kept the hot anions from pairing. So fast a quench leaves more disorder than a real glass has, and the composition may really crystallise or unmix. VASP then calculated the cells in r²SCAN+rVV10 at one k-point, without spin. A cell counts as relaxed if no force is over 0.15 eV/Å. A learned potential proposes how the ions follow a strain or a field, and directions in which it slides are pinned. That can leave one cell's modulus a fifth too high. The moduli are Voigt's averages, an upper bound. Neighbours are counted within 1.32 times the cation's usual distance to its three nearest anions, and their means are over the cations. The mean bond length averages each kind of bond's median. The formation energy is from the elements' crystals and molecules, whose runs had their own cutoff and k-meshes, with no correction. The electrons' responses are plain r²SCAN's. The spectrum is of independent electrons on a finer mesh, with the empty bands raised by HSE06's shift. Tauc's line is fitted where α is 30,000 to 200,000 per cm, and no gap is given where it ends well below the cells' lowest transitions. The index is at 633 nm, from ε∞ in a finite field, with that spectrum's dispersion.", "check_against_measurements": {"summary": "Against measurements on dense films and bulk glasses of oxides and oxynitrides, this method's mean error, and its root-mean-square error in a change, were: density 1% low and 5% (45 cases); Young's modulus 18% low and 21% (29 cases); index 1% high and 3% (34 cases); dielectric constant κ 3% low and 37% (76 cases); Tauc gap 13% low and 23% (31 cases, and 1 with no value). Over amorphous materials of all sorts, they were 1% high and 2% for 50 bond lengths, and 1% high and 13% for 53 coordination numbers. No formation energy or thermal conductivity was compared.", "properties": {"density": {"bar": "met", "least_change_taken_as_resolved": "12%"}, "Young's modulus": {"bar": "missed, with an error in a change of 21% (23% among films), against a bar of 11% and 64% for predicting no change", "least_change_taken_as_resolved": "26%"}, "refractive index": {"bar": "missed, with an error in a change of 4.1% among films, against a bar of 3.5% and 19% for predicting no change", "least_change_taken_as_resolved": "7%"}, "dielectric constant κ": {"bar": "missed, with an error in a change of 37% (45% among films), against a bar of 15% and 90% for predicting no change", "least_change_taken_as_resolved": "57%"}, "Tauc gap": {"bar": "missed, with an error in a change of 23%, against a bar of 9% and 39% for predicting no change", "least_change_taken_as_resolved": "26%"}, "mean bond length": {"bar": "missed, with an error in a change of 2.7% among films, against a bar of 2% and 22% for predicting no change", "least_change_taken_as_resolved": "4%"}, "mean coordination number": {"bar": "missed, with an error in a change of 13% (15% among films), against a bar of 10% and 69% for predicting no change", "least_change_taken_as_resolved": "17%"}}}, "atoms_in_the_cell": {"B": 24, "Mg": 14, "N": 10, "O": 49, "Si": 7}, "density_g_per_cm3": 2.343, "youngs_modulus_gpa": 63.6, "mean_coordination": 3.644, "mean_bond_length_angstrom": 1.677, "formation_energy_ev_per_atom": -2.402, "bulk_modulus_gpa": 56.634, "shear_modulus_gpa": 24.222, "failures": [], "structure_from_the_learned_potential": {"cubic_cell_side_angstrom": 10.691, "positions_angstrom": {"B": [[7.758, 6.714, 9.973], [5.09, 6.063, 4.651], [9.519, 5.541, 6.505], [9.321, 8.003, 6.317], [2.039, 5.351, 0.888], [7.525, 9.724, 6.773], [4.538, 10.001, 3.126], [8.366, 2.537, 10.298], [2.915, 6.303, 3.341], [8.371, 3.476, 6.346], [2.313, 10.623, 6.758], [4.382, 3.696, 5.247], [9.572, 3.361, 4.205], [4.34, 8.153, 8.186], [2.617, 0.439, 4.392], [8.751, 10.406, 2.878], [3.891, 6.955, 10.554], [7.738, 2.195, 3.125], [7.882, 6.405, 1.683], [3.939, 1.17, 10.621], [1.582, 1.015, 0.008], [6.225, 5.244, 8.719], [10.555, 10.007, 6.616], [1.888, 6.162, 9.336]], "Mg": [[3.365, 8.259, 5.299], [8.176, 1.112, 5.495], [0.339, 1.739, 6.065], [4.637, 2.766, 2.507], [1.802, 3.359, 4.417], [4.103, 5.577, 7.464], [6.367, 0.866, 1.193], [10.136, 8.09, 8.844], [5.758, 3.563, 10.555], [10.592, 5.083, 2.239], [6.624, 8.814, 4.549], [6.026, 8.72, 0.566], [7.261, 6.514, 6.633], [9.097, 8.314, 1.83]], "N": [[2.788, 6.086, 10.532], [0.324, 1.662, 0.158], [8.348, 4.795, 6.761], [9.382, 2.835, 5.515], [7.712, 7.365, 0.592], [0.99, 4.448, 0.622], [4.381, 6.102, 3.391], [9.737, 10.235, 1.875], [10.388, 8.659, 6.906], [5.568, 3.96, 8.539]], "O": [[4.725, 9.07, 4.086], [6.066, 6.871, 5.057], [2.32, 6.946, 4.327], [8.074, 9.276, 3.284], [9.71, 9.94, 9.908], [3.538, 0.332, 3.353], [5.636, 1.284, 8.121], [9.266, 6.734, 5.795], [7.895, 10.084, 8.02], [7.119, 10.268, 10.57], [6.963, 5.482, 9.87], [4.74, 1.869, 0.736], [0.099, 5.351, 6.906], [2.291, 5.247, 8.257], [1.434, 10.349, 0.296], [0.057, 3.889, 3.742], [4.826, 4.38, 1.355], [8.612, 1.527, 9.367], [4.66, 5.045, 5.594], [8.492, 3.324, 3.275], [0.526, 3.379, 8.753], [7.254, 2.462, 0.338], [3.25, 0.379, 7.601], [3.735, 3.407, 4.104], [4.813, 7.026, 0.917], [9.142, 6.359, 2.238], [6.817, 5.789, 2.294], [5.118, 9.287, 7.935], [6.838, 10.413, 5.864], [4.273, 7.841, 9.555], [7.291, 2.583, 6.662], [5.866, 6.287, 7.931], [8.413, 7.16, 8.899], [1.655, 3.331, 6.396], [4.765, 2.762, 6.149], [1.02, 0.046, 7.139], [6.432, 2.095, 2.86], [2.704, 1.68, 10.366], [2.141, 5.733, 2.275], [9.783, 0.156, 5.917], [5.291, 10.028, 1.987], [4.362, 0.029, 9.976], [0.866, 6.946, 9.292], [3.662, 7.566, 7.184], [9.253, 3.567, 10.485], [7.956, 8.464, 6.289], [8.396, 0.963, 3.446], [1.693, 1.391, 4.51], [2.664, 10.158, 5.473]], "Si": [[10.503, 0.033, 0.511], [5.831, 2.74, 7.417], [0.182, 3.324, 10.364], [4.63, 0.07, 8.37], [5.228, 5.794, 1.968], [1.114, 4.289, 7.559], [8.236, 10.636, 9.481]]}}, "structure_relaxed_by_dft": {"cubic_cell_side_angstrom": 10.684, "positions_angstrom": {"B": [[7.759, 6.723, 9.966], [5.091, 6.052, 4.647], [9.514, 5.531, 6.514], [9.298, 8.008, 6.319], [2.058, 5.343, 0.88], [7.494, 9.728, 6.776], [4.53, 9.985, 3.139], [8.367, 2.545, 10.311], [2.916, 6.29, 3.344], [8.365, 3.468, 6.353], [2.299, 10.624, 6.766], [4.377, 3.678, 5.245], [9.565, 3.369, 4.184], [4.356, 8.137, 8.173], [2.599, 0.426, 4.388], [8.738, 10.401, 2.87], [3.901, 6.954, 10.543], [7.706, 2.224, 3.108], [7.886, 6.406, 1.681], [3.944, 1.152, 10.606], [1.59, 1.008, 10.665], [6.243, 5.241, 8.71], [10.525, 10.016, 6.616], [1.898, 6.147, 9.325]], "Mg": [[3.34, 8.253, 5.311], [8.14, 1.116, 5.471], [0.322, 1.743, 6.05], [4.61, 2.791, 2.482], [1.8, 3.343, 4.408], [4.12, 5.569, 7.454], [6.366, 0.868, 1.221], [10.14, 8.082, 8.852], [5.774, 3.567, 10.555], [10.612, 5.09, 2.233], [6.623, 8.8, 4.545], [6.025, 8.728, 0.582], [7.263, 6.503, 6.611], [9.113, 8.315, 1.83]], "N": [[2.799, 6.084, 10.516], [0.336, 1.665, 0.144], [8.35, 4.781, 6.777], [9.353, 2.837, 5.49], [7.722, 7.373, 0.593], [1.007, 4.441, 0.615], [4.38, 6.091, 3.391], [9.726, 10.246, 1.868], [10.369, 8.667, 6.903], [5.581, 3.958, 8.535]], "O": [[4.716, 9.058, 4.108], [6.074, 6.859, 5.047], [2.322, 6.932, 4.338], [8.088, 9.257, 3.295], [9.705, 9.938, 9.891], [3.51, 0.307, 3.344], [5.619, 1.285, 8.14], [9.241, 6.732, 5.811], [7.859, 10.099, 8.023], [7.119, 10.266, 10.585], [6.973, 5.482, 9.869], [4.74, 1.86, 0.733], [0.109, 5.349, 6.897], [2.309, 5.229, 8.245], [1.432, 10.331, 0.292], [0.067, 3.889, 3.731], [4.816, 4.397, 1.332], [8.604, 1.53, 9.379], [4.66, 5.029, 5.592], [8.491, 3.335, 3.25], [0.521, 3.375, 8.733], [7.263, 2.464, 0.38], [3.243, 0.358, 7.615], [3.724, 3.387, 4.099], [4.812, 7.044, 0.926], [9.155, 6.354, 2.228], [6.816, 5.801, 2.294], [5.135, 9.273, 7.916], [6.811, 10.414, 5.853], [4.286, 7.833, 9.54], [7.292, 2.562, 6.683], [5.878, 6.289, 7.919], [8.413, 7.169, 8.886], [1.657, 3.319, 6.379], [4.767, 2.744, 6.147], [1.002, 0.07, 7.138], [6.394, 2.143, 2.874], [2.714, 1.666, 10.318], [2.142, 5.741, 2.268], [9.749, 0.168, 5.91], [5.308, 10.017, 2.01], [4.369, 10.68, 9.98], [0.862, 6.916, 9.275], [3.67, 7.55, 7.173], [9.255, 3.577, 10.48], [7.929, 8.465, 6.3], [8.342, 0.968, 3.416], [1.67, 1.379, 4.502], [2.653, 10.149, 5.482]], "Si": [[10.498, 0.044, 0.506], [5.827, 2.731, 7.42], [0.19, 3.325, 10.347], [4.632, 0.053, 8.372], [5.228, 5.803, 1.966], [1.122, 4.284, 7.545], [8.225, 10.631, 9.481]]}}, "run_times": ["melt and quench on the learned potential PET-MAD-S 1.6 (with VASP's single points, to correct its pressure), 6 runs (100 to 104 atoms): 6,019 to 6,120 s each on 4 vCPUs (AMD EPYC).", "r²SCAN+rVV10 relaxation in VASP, 6 runs (100 to 104 atoms): 202 to 439 s each on 16 vCPUs (AMD EPYC, Intel Xeon).", "r²SCAN response to a field in VASP, 4 runs (100 to 104 atoms): 467 to 1,201 s each on 16 vCPUs (AMD EPYC, Intel Xeon).", "r²SCAN+rVV10 force constants in VASP, 4 runs (100 to 104 atoms): 409 to 712 s each on 16 vCPUs (AMD EPYC, Intel Xeon).", "r²SCAN+rVV10 elastic constants in VASP, 5 runs (100 to 104 atoms): 511 to 758 s each on 16 vCPUs (AMD EPYC, Intel Xeon).", "HSE06 levels in VASP, 4 runs (100 to 104 atoms): 110 to 130 s each on 16 vCPUs (AMD EPYC).", "r²SCAN optical spectrum in VASP, 4 runs (100 to 104 atoms): 399 to 550 s each on 16 vCPUs (AMD EPYC, Intel Xeon).", "r²SCAN+rVV10 elastic constants in VASP, with no result: 673 s on 16 vCPUs (Intel Xeon)."]}